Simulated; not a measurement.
{"formula": "AgGa3As2Se2", "space_group": "P-4m2", "property": "point defect", "of": {"defect": "Sr on Ag's site"}, "method": {"name": "r²SCAN supercell at one k-point, searched from several starting structures in PBEsol, corrected for its size, and set against HSE06's band edges", "program": "VASP 6.6.1, with our DFT code for the band edges and the permittivity, and pydefect 0.10.1 for the correction", "known_error": "Twenty donors' levels were 0.15 eV from measured ones on average, but the seven deeper than 0.1 eV were 0.4 off and the worst 1.4; formation energies were 0.5 eV off for Schottky and Frenkel pairs, nearly all in halides, and a like calculation of neutral oxygen vacancies was 0.8 eV off."}, "notes": ["Charges from +1 to −1 were calculated, in a supercell of 64 atoms whose images lie 11.3 Å apart. There, at one mean-value k-point, away from Γ, VASP relaxed nine defect structures with PBEsol, and then, with r²SCAN, the best at each charge that the defect held. A relaxation stops, often at its first step in the second functional, once it is predicted to gain under 4 meV more in the first or 8 meV in the second, and that gain is counted. One that runs out of steps may have up to 50 meV left. The size correction (after Kumagai and Oba) uses a static permittivity of 10.4 to 11.9 by axis, from our DFT code's perturbation theory with r²SCAN. That functional gives this crystal a direct gap of only 0.45 eV, so the permittivity is a rough one, from a coarse k-mesh that avoids the points of high symmetry.", "Only the nearest neighbours are listed, so longer bonds may be left out.", "The remaining notes are on the crystal's structure and ground state.", "r²SCAN puts Cu's and Ag's filled d levels too high, so such a compound's gap is typically 0.6 to 1.1 eV too narrow, and can close."], "values": {"host_band_gap_eV": 0.94, "stable_charges": [1, 0], "transition_levels": [{"charges": "+1/0", "above_valence_band_eV": 0.93, "below_conduction_band_eV": 0.01, "kind": "shallow donor"}], "formation_energy_with_fermi_level_at_valence_band_top_eV": {"+1": 0.93, "0": 1.87, "-1": 3.37}, "formation_energy_with_fermi_level_in_mid_gap_eV": 1.4, "growth_for_these_energies": {"favours_the_defect": "most", "chemical_potentials_from_elements_at_0_K_eV": {"Sr": -4.32, "Ag": 0.0}, "in_equilibrium_with": ["the phases into which the crystal would decompose, in its place", "elemental Ag", "solid GaAs from the Materials Project", "solid SrGa₂Se₄ from the Materials Project"]}}, "structure": {"cell": {"a": 3.992, "c": 11.979}, "sites": [["Ag", "1a", 0, 0, 0], ["Ga", "1d", 0, 0, 0.5], ["Ga", "2f", 0.5, 0.5, 0.2637], ["As", "2g", 0, 0.5, 0.3815], ["Se", "2g", 0, 0.5, 0.855]], "relaxed_in": "r²SCAN", "starting_structure": "a calculated one, made by putting other elements into a structure from the Materials Project or the Crystallography Open Database and relaxing it with the learned potential PET-OMat"}, "ground_state": {"method": "r²SCAN", "program": "our DFT code", "energy_above_hull_meV_per_atom": 16, "magnetic_order": "none"}, "notes_on_the_results": {"notes": ["Aligned by the mean electrostatic potential, HSE06's valence-band top lies 0.28 eV below r²SCAN's, and its conduction-band bottom 0.24 eV above r²SCAN's, whose gap is 0.42 eV with the supercell's settings. Unless it is said below, a deep level stays put while those edges move, so its depth changes by that edge's shift.", "The level (+1/0) is shallow: no deeper state of its electron was found by a search that began in PBEsol, and a hydrogen-like model with a calculated band mass of 0.088 free-electron masses binds it by under 0.01 eV. No negative state was found to be stable in the gap (though the crossing (+1/−1) lies only 0.28 eV inside the conduction band).", "At a charge of +1, it has 4 Se at 2.90 Å, where Ag had 4 Se at 2.65 Å.", "At a charge of −1 it or the atoms near it can rearrange, but the best such structure that was found misses being stable by 0.56 eV where it comes nearest: it has 5 Se at 2.90 to 3.04 Å, where Ag had 4 Se at 2.65 Å, and lies 0.3 Å off the site, and one Se atom has moved 1.6 Å towards the defect's site.", "These energies put the crystal 16 meV per atom above its competing phases of other formulas, which is within the functional's error, so it is taken as level with them, which narrows the chemical potentials' range or fixes them.", "At a charge of −1 the extra electrons spread widely from each of the search's usual starting structures that settled in PBEsol, whose conduction band lies too low. So four distorted starting structures were relaxed again at a k-point where that band lies 0.75 eV higher. The lowest structure that kept those electrons localised was relaxed in r²SCAN at the usual k-point, and kept them there too."]}, "run_times": {"this_property": ["Our DFT code, r²SCAN single point (8 atoms, 50 k-points): 8 s on 4 vCPUs (AMD EPYC).", "Our DFT code, HSE06 single point with band energies (8 atoms, 147 k-points, bands at 1 k-point): 65 s on 16 vCPUs (AMD EPYC).", "Our DFT code, HSE06 single point (8 atoms, 147 k-points): 44 s on 16 vCPUs (AMD EPYC).", "Our DFT code, r²SCAN single point with band energies (8 atoms, 150 k-points, bands at 4 k-points): 10 s on 4 vCPUs (AMD EPYC).", "Our DFT code, r²SCAN DFPT permittivity and Born charges with their ground state (8 atoms, 50 k-points): 4.7 min on 4 vCPUs (AMD EPYC).", "Our DFT code, r²SCAN DFPT Γ-point phonons with their ground state (8 atoms, 50 k-points): 18 min on 4 vCPUs (AMD EPYC).", "pydefect, finite-size charge corrections, 9 runs: 2 to 3 s each on 4 vCPUs, summing to 23 s.", "Its runs, timed or not, include those on the perfect crystal, and any on an element, but not those behind its hull of competing phases."]}}